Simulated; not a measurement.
{"formula": "Ba5Sb5As2", "space_group": "C2/m", "property": "pair of antisites", "of": {"defect": "As and Sb on each other's sites", "charge": 0}, "method": {"name": "r²SCAN+rVV10 supercell, relaxed in a fixed cell", "program": "dft", "known_error": "It wasn't checked against measurement; in our tests larger cells changed it by up to 0.52 eV, and may change it by more where the two atoms aren't neighbours or leave their sites."}, "notes": ["Two nearby atoms of unlike elements, from among As, Ba and Sb, were exchanged in a supercell of 48 atoms that repeats every 9.6 Å, and all atoms were relaxed in the fixed cell.", "An element's sites are numbered in the order in which the structure lists them.", "The values leave out spin–orbit coupling."], "values": {"energy_to_exchange_two_nearby_atoms_eV": -0.05}, "structure": {"cell": {"a": 17.149, "b": 4.798, "c": 12.806, "beta": 126.58}, "sites": [["Ba", "2a", 0, 0, 0], ["Ba", "4i", 0.308, 0, 0.4182], ["Ba", "4i", 0.3769, 0, 0.1861], ["Sb", "2c", 0, 0, 0.5], ["Sb", "4i", 0.0573, 0, 0.3142], ["Sb", "4i", 0.3005, 0, 0.8664], ["As", "4i", 0.3732, 0, 0.7275]], "relaxed_in": "r²SCAN+rVV10", "starting_structure": "a calculated one from the Alexandria database"}, "ground_state": {"method": "r²SCAN+rVV10", "program": "dft", "energy_above_hull_meV_per_atom": 113, "magnetic_order": "none"}, "notes_on_the_results": {"notes": ["The cheapest pair that stays exchanged is As–Sb2 (2.87 Å), whose exchange takes −0.05 eV. Since that is below zero, the crystal is lower with some atoms exchanged than in this order.", "The mean distance to the atoms that were nearest to each site goes from 2.82 to 2.94 Å with Sb on As's site (1 As and 2 Sb, which end at 2.86 to 3.02 Å) and from 2.93 to 3.04 Å with As on Sb2's site (2 Sb and 1 As, which end at 2.71 to 3.39 Å). Those atoms are each site's nearest before the swap, and needn't be so afterwards.", "The final run's finer k-points raised the swap's energy by 0.11 eV, which is included. The swap is set against the supercell relaxed without it, which lies 0.02 eV above the undistorted crystal. A learned potential (PET-OMat) gave DFT its first guesses, and found no other low minimum by pushing the atoms around this pair, leaving aside any in which it goes back. Also relaxed: Ba3–Sb2 (3.46 Å), 0.17 eV higher; As–Sb1 (5.15 Å), 0.22 eV higher; As–Sb3 (2.71 Å), 0.28 eV higher; As–Sb1 (5.22 Å), 0.43 eV higher; Ba3–Sb3 (3.48 Å), 2.09 eV higher; As–Ba3 (5.84 Å), 2.23 eV higher; As–Ba2 (3.41 Å), 2.27 eV higher; Ba1–Sb3 (3.66 Å), 2.92 eV higher. Part of that comparison is only on the relaxation's coarser k-points. Ba1–Sb2 (3.53 Å), As–Ba3 (3.73 Å), As–Ba2 (3.46 Å), As–Ba1 (3.69 Å), Ba2–Sb3 (3.80 Å) and another As–Ba1 (3.69 Å) don't count, since on relaxing one of the two atoms goes back to its own site. As–Ba3 (5.84 Å), which is much dearer, fails a check, so its own energy is unsure. Of the 23 atoms over 5.2 Å away, it moves 1 by more than the 0.5 Å that is allowed. The largest such move is Sb's 0.67 Å, so the supercell may be too small for it, or the crystal unstable. Further pairs were relaxed only with that potential, which puts Ba3–Sb1 (4.03 Å), Ba3–Sb3 (3.61 Å), Ba2–Sb1 (3.69 Å) and 8 more higher, though it can misrank them, but can't rule out Ba2–Sb3 (5.82 Å) and As–Ba3 (5.57 Å)."]}, "run_times": {"this_property": ["The learned potential PET-OMat, relaxations of a supercell with an antisite pair, 2 runs (48 atoms): 60 s (10 defect positions) and 68 s (18 defect positions) on 16 vCPUs.", "r²SCAN+rVV10 relaxation in a fixed cell, 18 runs (48 atoms, 12 k-points): from 68 s (6 steps) to 8.2 min (27 steps) on 16 vCPUs, summing to 66 min.", "r²SCAN+rVV10 single point, 6 runs: from 58 s (12 atoms, 360 k-points) to 5.3 min (48 atoms, 90 k-points) on 16 vCPUs (Intel Xeon), summing to 20 min.", "r²SCAN+rVV10 single point (12 atoms, 48 k-points): 16 s on 4 vCPUs (Intel Xeon).", "Together these used 23 vCPU-hours.", "Its runs, timed or not, include those on the perfect crystal."]}}